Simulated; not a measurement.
{"formula": "YPd", "space_group": "Pnma", "property": "electric field gradients and quadrupole couplings", "method": {"name": "r²SCAN", "program": "our DFT code", "known_error": "In our tests on 74 crystals, 83 quadrupole couplings of various elements lay typically 10% from the measured ones, and within 25% four times in five, though small ones can be far off."}, "notes": ["The gradients are for atoms at rest. Vzz is the tensor's principal value of largest size. A coupling is the size of eQVzz/h, for the isotope's tabulated quadrupole moment Q (Stone, IAEA, INDC(NDS)-0833, 2021).", "The gradient at Pd is what is left of large parts that cancel. In our repeats of gradients over 0.3 × 10²¹ V/m² that passed our other checks, our DFT code's and VASP's sizes differed by over a quarter at 3 of 36 sites of Pd and 12 of 55 of Pt."], "caution": "Some of these results are doubtful; see the notes after them.", "structure": {"cell": {"a": 7.005, "b": 4.594, "c": 5.533}, "sites": [["Y", "4c", 0.1843, 0.25, 0.1433], ["Pd", "4c", 0.0401, 0.25, 0.652]], "relaxed_in": "r²SCAN", "starting_structure": "a calculated one from the Alexandria database"}, "values": {"sites": {"Y": {"Vzz_1e21_V_per_m2": 4.58, "asymmetry": 0.61}, "Pd": {"Vzz_1e21_V_per_m2": -7.41, "asymmetry": 0.3, "Vzz_axis": "along b", "isotope": "105Pd", "quadrupole_coupling_size_MHz": 118, "highest_NQR_line_MHz": 34.9}}}, "ground_state": {"method": "r²SCAN", "program": "our DFT code", "energy_above_hull_meV_per_atom": 0, "magnetic_order": "none"}, "notes_on_the_results": {"notes": ["By Löwdin's projections, Pd's d orbitals hold 9.33 electrons, and dxy + dx²−y² − (dxz + dyz)/2 − dz² is +0.02, with z along the axis of Vzz. These counts move charge from anions to cations, so they compare only between sites with like neighbours, and to about 0.03 electron. A positive imbalance makes Vzz more positive, but uneven p orbitals, which aren't counted, often outweigh it.", "At Y, a coarser mesh of k-points may change the gradient by up to a quarter, or by 0.04 × 10²¹ V/m² where it is small."]}, "run_times": {"this_property": ["Our DFT code, r²SCAN single point with electric field gradients, 2 runs (8 atoms): 13 s (1,078 k-points) and 34 s (2,268 k-points) on 16 vCPUs (Intel Xeon).", "Our DFT code, r²SCAN single point (8 atoms, 480 k-points): 43 s on 4 vCPUs (Intel Xeon).", "Together these used 15 vCPU-minutes."]}}